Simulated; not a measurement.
{"formula": "Cs3PbCd2F9", "space_group": "P-3m1", "property": "relaxed structure and formation energy", "method": {"name": "r²SCAN", "program": "dft", "known_error": "On oxides and halides in our tests, it missed measured formation enthalpies by 0.07 eV per atom and volumes by 1% on average. Its competing phases and elements may have used any of our builds. Put on one zero, their energies agreed within 0.13 meV per atom in nine of ten, but about one magnetic run in fifty ended in another state."}, "notes": ["A learned potential took the relaxation's first steps, and DFT finished it. No distortion of lower symmetry was looked for, except any that an order of spins or orbitals brings, so the crystal may be unstable against one.", "The values with spin–orbit coupling rest on a further run, with no atom moved. All the others leave it out. In our tests on four compounds of Pb, formation energies lay 0.12 eV per atom below measured enthalpies on average without the coupling, and 0.03 below with it.", "The hull is built from a list of measured and predicted phases of these elements, in the same method. Most of those were relaxed by a learned potential and then loosely by DFT, which in a few left the potential's cell as it was.", "Without spin–orbit coupling, which lowers free atoms of Tl, Pb, Bi and Po, the cohesive energy is too high.", "A label such as Cs1 counts that element's sites, in the structure's order.", "The formation energy is relative to bcc Cs, fcc Pb, hcp Cd and F₂ molecules.", "Our list of phases has no other structure of this formula, so none was compared.", "Without spin–orbit coupling, the gap in r²SCAN of a halide of Tl or Pb is typically about 10% too narrow.", "With spin–orbit coupling a gap in r²SCAN is usually too narrow, so it needn't be nearer the real one than the gap without."], "values": {"formation_energy_eV_per_atom": -2.721, "energy_above_hull_meV_per_atom": 1, "cohesive_energy_eV_per_atom": 3.72, "band_gap_eV": 3.92, "gap_is_direct": false, "least_direct_gap_eV": 4.92, "density_g_per_cm3": 5.74, "volume_Å3_per_atom": 19.33, "magnetic_order": "none", "formation_energy_with_spin_orbit_eV_per_atom": -2.696, "band_gap_with_spin_orbit_eV": 3.76, "least_direct_gap_with_spin_orbit_eV": 4.66, "dimensions_of_bonding": 3, "is_polar": false, "nearest_neighbours_Å": {"Cd–F": 2.22, "Pb–F": 2.42, "Cs–F": 3.22}, "neighbours": {"Cs1": "12 F (6 at 3.22 and 6 at 3.24 Å) [CsF₁₂ cuboctahedron]", "Cs2": "12 F (3 at 3.22, 6 at 3.24 and 3 at 3.32 Å) [CsF₁₂ cuboctahedron]", "Pb": "6 F at 2.42 Å [PbF₆ octahedron]", "Cd": "6 F (3 at 2.22 and 3 at 2.24 Å) [CdF₆ octahedron]", "F1": "2 Cd at 2.24 Å (180° apart) and 4 Cs (2 at 3.22 and 2 at 3.24 Å)", "F2": "1 Cd at 2.22 Å, 1 Pb at 2.42 Å (Cd–F–Pb 180°) and 4 Cs (1 at 3.22, 2 at 3.24 and 1 at 3.32 Å)"}, "shortest_distances_of_other_pairs_Å": {"Cs–Cd": 3.86, "Cs–Pb": 3.98}, "lowest_mixture_of_other_formulas": [{"formula": "Cs2PbCdF6", "space_group": "Fm-3m", "share_of_atoms": 0.667, "formation_energy_eV_per_atom": -2.718, "structure_is_from": "our own calculations"}, {"formula": "CsCdF3", "space_group": "Pm-3m", "share_of_atoms": 0.333, "formation_energy_eV_per_atom": -2.729, "structure_is_from": "the Materials Project"}], "energy_above_that_mixture_meV_per_atom": 1}, "structure": {"cell": {"a": 6.482, "c": 7.969}, "sites": [["Cs", "1a", 0, 0, 0], ["Cs", "2d", "1/3", "2/3", 0.3287], ["Pb", "1b", 0, 0, 0.5], ["Cd", "2d", "1/3", "2/3", 0.8444], ["F", "3e", 0.5, 0, 0], ["F", "6i", 0.1739, 0.8261, 0.679]], "relaxed_in": "r²SCAN", "before_relaxation": {"source": "a calculated one from the Alexandria database", "space_group": "P-3m1", "cell": {"a": 6.592, "c": 8.1}, "sites": [["Cs", "1a", 0, 0, 0], ["Cs", "2d", "1/3", "2/3", 0.3274], ["Pb", "1b", 0, 0, 0.5], ["Cd", "2d", "1/3", "2/3", 0.8425], ["F", "3e", 0.5, 0, 0], ["F", "6i", 0.173, 0.827, 0.6778]]}}, "notes_on_the_results": {"notes": ["Through its 6 F, Pb shares corners with 6 Cd. Through its 6 F, Cd shares corners with 3 Pb and 3 Cd (Cd–F–Cd 180°). That count leaves out Cs.", "No moments survive from a start with parallel spins.", "The band gap is indirect, from H to A. The least direct gap lies at M."]}, "run_times": {"relaxation_and_ground_state": ["The learned potential PET-MAD, first guess at the structure, which DFT may not use (15 atoms): 12 s on 4 vCPUs (AMD EPYC).", "r²SCAN single point, 3 runs (15 atoms): from 4 s (18 k-points) to 14 s (36 k-points, spin-polarised) on 4 vCPUs, summing to 26 s.", "r²SCAN relaxation (15 atoms, 36 k-points, 4 steps): 15 s on 4 vCPUs (Intel Xeon).", "r²SCAN single point with band energies, 2 runs (15 atoms, 36 k-points): 5 s (bands at 54 k-points) and 8 s (bands at 52 k-points) on 16 vCPUs (AMD EPYC).", "r²SCAN single point with band energies (15 atoms, 36 k-points, bands at 15 k-points): 16 s on 4 vCPUs (Intel Xeon).", "r²SCAN+SOC single point with band energies, 2 runs (15 atoms, 18 k-points): 5 s (with a search for the band edges over many further k-points) and 16 s (bands at 10 k-points) on 16 vCPUs.", "Together these used 14 vCPU-minutes."]}}